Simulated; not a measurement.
{"property": "capture of carriers at a defect's level", "host": "rutile SnO₂", "formula": "SnO2", "space_group": "P4_2/mnm", "defect": "Co on a site of Sn", "symbol": "Co_Sn", "level": "(0/-1)", "method": "Every value is calculated by DFT, and not measured, in our plane-wave PAW DFT code. Each is under its method's name: the screened hybrid HSE06; DD-r²SCAN, which is r²SCAN with a share of 1/ε∞ = 0.243 of unscreened exact exchange; the middle-range hybrid HISS; or plain r²SCAN, whose gap is too narrow. The cell has 120 sites, on r²SCAN's lattice, with one mean-value k-point and smooth cutoffs centred on 510 eV (HSE06 and HISS) and 540 eV (DD-r²SCAN and r²SCAN). Each charge's start came from a search of many sites, shapes and spins in r²SCAN and HSE06. HSE06 relaxed those starts. To find two states that a downhill path joins, one charge's structure is then given the other charge and relaxed. Each method relaxed both states at those spins, and followed each along the line through the minima, with closed shells kept unpolarised. Lower electronic states were searched for at both minima's structures, and not at the other points. The points take a looser SCF tolerance than the default, which moved a test's energy by under 0.2 meV. Where the carrier leaves its orbital on the defect, the difference of the two curves is extended as a straight line. Levels have Kumagai and Oba's correction (Phys. Rev. B 89, 195205), and count from that method's own band edges. The ions beyond the cell are added, as a second vibration that a point charge displaces, to the relaxation energies, Huang–Rhys factors, light, barriers and cross-sections. Cross-sections follow Alkauskas, Yan and Van de Walle (Phys. Rev. B 90, 075202), on each method's anharmonic curves. All take HSE06's electron–phonon coupling with the bands within 26 meV of the edge, uncorrected for the cell's charge, and a point charge's Sommerfeld factor at HSE06's harmonic mean mass. That analysis is by our own code. There is no spin–orbit coupling, dispersion term, vibrational entropy or narrowing of the gap by vibrations.", "lab_check": {"result": "This kind missed most of the marks that were set before it was compared with measurements. Only its levels passed. The figures are HSE06's, mostly for Si, Ge and GaN, and no gate oxide or silicon nitride was checked.", "levels": "Passed in HSE06 and DD-r²SCAN, and missed in the other two. 55 of 57 were found, and missed by 0.13 eV on average (10% of the gap), and by up to 0.67. DD-r²SCAN's missed by 0.13, HISS's by 0.18 and r²SCAN's by 0.28. Differences within a host missed by 0.14 eV, which is 90% of their mean size, though those over 0.2 eV had the right sign in 93% of pairs. The only three in oxides (Ga₂O₃ and ZnO) were all about 0.4 eV too shallow (34 to 71% of their depth). HSE06's gaps of GaN and AlN are 8% too narrow, and the other hybrids' 5 to 16% too wide. Oxides' gaps may be further off.", "relaxation_energies": "Missed. 20 were too large by 0.17 eV on average (53% of the measured mean), as an offset and not a factor, and the other hybrids' were larger still. In GaN about 0.07 eV of that comes from how the measured ones are defined. Changes within a host were good to 28%, and those over 0.1 eV had the right sign in 96% of pairs. Ten phonon energies were 37% too low, largely as they leave out the ions beyond the cell.", "light": "Missed. All 16 energies were too low, by 0.45 eV on average (17%; DD-r²SCAN's missed by 12% and HISS's by 11%) and by up to 1.3 in ZnO, though changes over 0.2 eV within a host all had the right sign. Ten widths in GaN were within 11% on average, but their order was unreliable.", "cross_sections": "Missed badly. 30 of 44 got a value. The 16 that release under three times their relaxation energy were off by a median factor of 10, and by up to 10⁵. The other 14 were off by a median factor of about 6,000, and by up to 10¹⁰ or more, nearly all too low, as were all 7 at attractive centres.", "barriers": "Missed. The cross-sections' own had a value for only 11, which missed by 0.02 eV on average, or as much as their size. Of the 16 classical barriers on the curves, 8 were under 0.1 eV, and the rest were 0.12 to 2.3 eV. So a high barrier or a small cross-section here doesn't show that the real capture is slow."}, "known_error": "A random sample, of 69 levels of 25 defects, was repeated in HSE06 in a cell about twice as large, at one k-point. In gaps over 2 eV the levels moved by 0.3% of the gap on average, the relaxation energies by 1.5% of their mean and the barriers by 5% of theirs. In narrower gaps those were 1.3%, 7% and 27%, the last mostly in a few cases. Cross-sections typically moved under twofold, but at worst by over 10⁵ (in Ge). By the later, fuller set of those repeats, about one in nine distances between the minima, and one in seven Huang–Rhys factors, moved by 10% or more. Searching 26 crossings in all coordinates changed their barriers by about 20% of their mean, and lowered 5 by over 0.1 eV. In a small cell, VASP's HSE06 repeated 172 sums of the two relaxation energies to 0.3% of their mean in the wider gaps, and to 0.5% in the narrower. In one more it ended in another electronic state, and was 55% higher. A barrier that rests on an extended curve is rough. Searching 47 defects again, with three times the random moves, found a state that was over 0.1 eV lower at 5 of their 154 stable charges (3%), all in oxides.", "definitions": "Q is the mass-weighted distance along the straight line from the higher charge's minimum (x = 0) to the lower's (x = 1). A charge's relaxation energy is its energy at the other's structure above its own minimum. Its phonon energy is from the cell's curvature along Q about that minimum, and its Huang–Rhys factor counts the phonons in its relaxation. A barrier on the curves is the least classical energy at which the two states meet, with the carrier at its band's edge. Tunnelling or a crossing off the line can make a real activation energy far lower, and a repulsive centre's field adds to it. Marcus's is (released − λ)²/4λ, for the mean relaxation energy λ, where the two are within twofold. A capture is inverted if it releases more than the final charge's relaxation energy. Light's energies are vertical ones, between the level and that band's edge. They're given where they lie in the gap and both charges keep the carrier on the defect, and don't show that it glows. A width is at half height, for a Gaussian. It takes one vibration along the line for all those in the cell, and so is narrower than they would give wherever soft and stiff ones both take part. A cross-section is for direct capture by many phonons alone, into one final structure, and is the coefficient over √(3kT/m), with the density-of-states mass. It leaves out capture through excited or hydrogen-like states, other vibrations, Auger capture and light, so a real one can be far larger. The carrier is taken to be in its band, though many oxides trap holes by themselves. A host's atom between the sites, with an empty site beside it, has sometimes just swung aside by about 1 Å, with its bonds whole. A small v is a vacancy.", "notes_with_values_in_HSE06_unless_they_name_another_method": ["Some of these results are doubtful; see the notes after them."], "band_gap_eV": {"HSE06": 2.86, "DD-r²SCAN": 3.99, "HISS": 4.05, "r²SCAN": 1.78}, "level_above_valence_band_eV": {"HSE06": 1.54, "DD-r²SCAN": 1.79, "HISS": 1.7, "r²SCAN": 1.43}, "distance_between_the_minima_u½Å": {"HSE06": 1.61, "DD-r²SCAN": 1.53, "HISS": 1.61, "r²SCAN": 1.39}, "longest_move_of_an_atom_Å": {"HSE06": 0.15, "DD-r²SCAN": 0.13, "HISS": 0.15, "r²SCAN": 0.11}, "part_of_each_relaxation_energy_from_ions_beyond_the_cell_eV": 0.28, "states": [{"charge": 0, "net_spin_μB": 1, "structure_in_HSE06": "One Co lies on a 6-fold site of Sn, with 6 O at 1.91 to 1.93 Å.", "relaxation_energy_eV": {"HSE06": 0.86, "DD-r²SCAN": 0.84, "HISS": 0.9, "r²SCAN": 0.78}, "phonon_energy_meV": {"HSE06": 45, "DD-r²SCAN": 47, "HISS": 47, "r²SCAN": 48}, "Huang_Rhys_factor": {"HSE06": 16.0, "DD-r²SCAN": 15.0, "HISS": 17.0, "r²SCAN": 14.0}}, {"charge": -1, "net_spin_μB": 2, "structure_in_HSE06": "One Co lies on a 6-fold site of Sn, with 6 O at 1.94 to 2.06 Å.", "relaxation_energy_eV": {"HSE06": 0.97, "DD-r²SCAN": 0.99, "HISS": 1.06, "r²SCAN": 0.83}, "phonon_energy_meV": {"HSE06": 46, "DD-r²SCAN": 50, "HISS": 49, "r²SCAN": 48}, "Huang_Rhys_factor": {"HSE06": 18.0, "DD-r²SCAN": 18.0, "HISS": 19.0, "r²SCAN": 15.0}}], "electron_capture": {"reaction": "Co_Sn(0) + e⁻ → Co_Sn(-1)", "centre": "neutral", "energy_released_eV": {"HSE06": 1.32, "DD-r²SCAN": 2.2, "HISS": 2.35, "r²SCAN": 0.35}, "barrier_rests_on_an_extended_curve_in": "HSE06, DD-r²SCAN and HISS", "barrier_on_the_curves_eV": {"HSE06": 0.03, "r²SCAN": 0.07}, "Marcus's_barrier_eV": {"HSE06": 0.05, "DD-r²SCAN": 0.45, "HISS": 0.49, "r²SCAN": 0.06}, "emitted_light_eV": {"HSE06": 0.36, "DD-r²SCAN": 1.2, "HISS": 1.3}, "its_width_at_0_K_eV": {"DD-r²SCAN": 0.59, "HISS": 0.6}, "absorbed_light_that_frees_the_carrier_eV": {"HSE06": 2.18, "DD-r²SCAN": 3.04, "HISS": 3.25, "r²SCAN": 1.13}, "direct_multiphonon_cross_section_at_300_K_cm²": {"HSE06": 4.2e-16, "DD-r²SCAN": 8.9e-19, "HISS": 3.8e-19, "r²SCAN": 5e-17}, "its_range_among_the_hybrids_in_decades": 3.0, "in_HSE06": {"coupling_eV_per_u½Å": 0.019, "coupling_taken_at": "Co_Sn(-1)", "Sommerfeld_factor_at_300_K": 1.0, "coefficient_at_300_K_cm³_per_s": 1e-08, "cross_section_cm²": {"150 K": 5.2e-16, "450 K": 3.7e-16}, "its_activation_energy_near_300_K_eV": -0.01}}, "hole_capture": {"reaction": "Co_Sn(-1) + h⁺ → Co_Sn(0)", "centre": "attractive", "energy_released_eV": {"HSE06": 1.54, "DD-r²SCAN": 1.79, "HISS": 1.7, "r²SCAN": 1.43}, "Marcus's_barrier_eV": {"HSE06": 0.11, "DD-r²SCAN": 0.21, "HISS": 0.13, "r²SCAN": 0.12}, "emitted_light_eV": {"HSE06": 0.68, "DD-r²SCAN": 0.95, "HISS": 0.8, "r²SCAN": 0.65}, "its_width_at_0_K_eV": {"HSE06": 0.49, "DD-r²SCAN": 0.49, "HISS": 0.5, "r²SCAN": 0.49}, "absorbed_light_that_frees_the_carrier_eV": {"HSE06": 2.5, "DD-r²SCAN": 2.78, "HISS": 2.75}, "doubts_on_the_cross_section": "The coupling along the line is very weak, as it is where symmetry forbids it, so other vibrations, or a band just past the edge, may carry the capture. An attractive centre often captures much faster through its hydrogen-like states.", "direct_multiphonon_cross_section_at_300_K_cm²": {"HSE06": 8.4e-19, "DD-r²SCAN": 2.8e-20, "HISS": 2.3e-19, "r²SCAN": 8.6e-19}, "its_range_among_the_hybrids_in_decades": 1.5, "in_HSE06": {"coupling_eV_per_u½Å": 0.0005, "coupling_taken_at": "Co_Sn(0)", "Sommerfeld_factor_at_300_K": 17.0, "coefficient_at_300_K_cm³_per_s": 8.3e-12, "cross_section_cm²": {"150 K": 1e-18, "450 K": 9.9e-19}, "its_activation_energy_near_300_K_eV": 0.0}}, "agreement_between_methods": {"the_level_lies": {"in the gap's upper half": "HSE06 and r²SCAN", "in the gap's lower half": "DD-r²SCAN and HISS"}, "the_lower_barrier_on_the_curves_is": {"the electron's": "HSE06, DD-r²SCAN and r²SCAN", "the hole's": "HISS"}, "the_electron's_capture_is": {"inverted": "HSE06, DD-r²SCAN and HISS", "not inverted": "r²SCAN"}, "the_hole's_capture_is": {"inverted": "HSE06, DD-r²SCAN, HISS and r²SCAN"}, "range_of_λ_among_the_hybrids_as_percent_of_its_mean": 7}, "atoms_in_HSE06": {"orbital_that_takes_the_carrier": "By Löwdin's projections at x = 0.5 and one k-point, which can make like atoms differ, it has 42% on Co1 (mostly d), 12% on O1 (mostly p), 12% on O2 (mostly p), 11% on O6 (mostly p) and 11% on O5 (mostly p), and 2% on the half of the atoms that is furthest from the defect.", "bonds_and_near_distances_that_change_most_Å_from_0_to_-1": ["O1–Co1 1.912 → 2.058", "O2–Co1 1.913 → 2.058", "Sn2–O1 2.109 → 2.025", "Sn3–O2 2.109 → 2.025", "Sn1–O1 2.109 → 2.025", "Sn4–O2 2.108 → 2.025"], "columns": "atom | place at x = 0, in Å from the defect's middle | move to x = 1, in Å | moments at x = 0 and 1, in μB | Bader charges likewise", "nearest_atoms": ["Co1 | 0.00 0.00 0.00 | 0.00 0.00 0.00 | 1.11 1.89 | 1.78 1.70", "O1 | -1.35 -1.35 0.00 | -0.11 -0.10 0.00 | 0.01 0.06 | -1.17 -1.27", "O2 | 1.35 1.35 0.00 | 0.11 0.10 0.00 | 0.01 0.06 | -1.17 -1.27", "O3 | 0.87 -0.88 -1.48 | 0.00 0.00 -0.02 | -0.03 -0.05 | -1.18 -1.22", "O4 | -0.87 0.88 1.48 | 0.00 0.00 0.02 | -0.03 -0.05 | -1.18 -1.22", "O5 | -0.87 0.88 -1.48 | -0.03 0.04 -0.06 | -0.03 0.03 | -1.18 -1.26", "O6 | 0.87 -0.88 1.48 | 0.03 -0.04 0.06 | -0.03 0.03 | -1.18 -1.26", "Sn1 | -2.33 -2.33 -1.59 | -0.02 -0.02 0.01 | 0.00 0.00 | 2.62 2.62", "Sn2 | -2.33 -2.33 1.59 | -0.03 -0.02 -0.01 | 0.00 0.00 | 2.62 2.62", "Sn3 | 2.34 2.33 -1.59 | 0.03 0.02 0.01 | 0.00 0.00 | 2.62 2.62", "Sn4 | 2.34 2.33 1.59 | 0.02 0.02 -0.01 | 0.00 0.00 | 2.62 2.62", "O7 | -3.26 -3.25 0.00 | -0.06 -0.06 0.00 | -0.01 0.00 | -1.31 -1.32"]}, "curves_in_HSE06": {"columns": "x | Q in u½Å | the cell's energy in eV above its own minimum, of Co_Sn(0) | of Co_Sn(-1). Brackets mark a point that the curve leaves out, as one charge's electrons are changing their state there or before it, and a dash one that wasn't obtained.", "points": ["-1.79 | -2.89 | 2.634 | –", "-1.37 | -2.20 | 1.427 | –", "-0.93 | -1.50 | 0.623 | –", "-0.48 | -0.77 | 0.154 | (1.398)", "0.00 | 0.00 | 0.000 | 0.685", "0.25 | 0.40 | 0.039 | 0.382", "0.50 | 0.81 | 0.152 | 0.168", "0.75 | 1.21 | 0.334 | 0.042", "1.00 | 1.61 | 0.579 | 0.000", "1.46 | 2.35 | 1.180 | 0.136", "1.96 | 3.16 | (1.976) | 0.598", "2.48 | 3.99 | – | 1.401", "3.01 | 4.85 | – | 2.603"]}, "host_crystal": {"primitive_cell_Å": ["0.0000 0.0000 3.2007", "4.7596 0.0000 0.0000", "0.0000 4.7596 0.0000"], "supercell_matrix": [[-2, 2, -1], [2, -1, -2], [-2, -2, 1]], "nearest_image_Å": 12.4, "means_over_directions_in_r²SCAN": {"optical_permittivity": 4.12, "static_permittivity": 11.2, "mean_longitudinal_optical_phonon_meV": 79}, "masses_of_one_band_and_valley_in_HSE06": {"electron": {"density_of_states": 0.23, "harmonic_mean": 0.23}, "hole": {"density_of_states": 1.4, "harmonic_mean": 1.4}}}, "notes_on_the_results": {"notes_with_values_in_HSE06_unless_they_name_another_method": ["At the other charge's structure Co_Sn(0) has a lower electronic state than the one whose values are given: by 0.13 eV in DD-r²SCAN (net spin 3 μB).", "This Co_Sn(-1) lies 0.48 eV above the lowest that was found at that charge, which has a net spin of 4 μB against this one's 2. The level between the two charges' lowest states is at 1.05 eV from the valence band's edge.", "At its own structure Co_Sn(-1) has a lower electronic state than the one whose values are given: by 0.34 eV in HSE06 (net spin 4 μB), 0.57 eV in DD-r²SCAN (net spin 4 μB), 0.33 eV in HISS (net spin 4 μB) and 0.34 eV in r²SCAN (net spin 0 μB).", "At the other charge's structure Co_Sn(-1) has a lower electronic state than the one whose values are given: by 0.40 eV in HSE06 (net spin 0 μB), 0.55 eV in DD-r²SCAN (net spin 4 μB), 0.40 eV in HISS (net spin 0 μB) and 0.60 eV in r²SCAN (net spin 0 μB).", "One carrier changes the net spin by only 1 μB, so no single capture joins the two charges' lowest states."]}, "run_times": ["HSE06 relaxation and search for lower electronic states in our DFT code, 4 runs (120 atoms): 32 to 87 s each on one H100.", "HSE06 in our DFT code: both charges' relaxations, the points of both curves, and the searches for lower electronic states (120 atoms): 357 s on one H100.", "HSE06 relaxation of the perfect supercell, and band edges in the primitive cell, in our DFT code (120 atoms): 16 s on one H200.", "HSE06 electron–phonon couplings with the band edges in our DFT code (120 atoms): 195 s on one H100.", "DD-r²SCAN in our DFT code: both charges' relaxations, the points of both curves, and the searches for lower electronic states (120 atoms): 512 s on one H100.", "DD-r²SCAN relaxation of the perfect supercell, and band edges in the primitive cell, in our DFT code (120 atoms): 12 s on one H200.", "HISS in our DFT code: both charges' relaxations, the points of both curves, and the searches for lower electronic states (120 atoms): 590 s on one H100.", "HISS relaxation of the perfect supercell, and band edges in the primitive cell, in our DFT code (120 atoms): 22 s on one H200.", "r²SCAN in our DFT code: both charges' relaxations, the points of both curves, and the searches for lower electronic states (120 atoms): 1,334 s on 32 vCPUs (AMD EPYC 9755).", "r²SCAN relaxation of the perfect supercell, and band edges in the primitive cell, in our DFT code (120 atoms): 14 s on 32 vCPUs (Intel Xeon)."]}